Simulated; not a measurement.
{"series": "Interstitial H, in a stack of amorphous HfO₂ between W(110) electrodes, by its depth", "what_changes": "its depth", "about": "These values are gathered from the members' own records, and the series may have further members that aren't given here. A pair of members is compared in the methods that have both. The methods disagree on it if two put it in opposite orders, each by more than any stated margin, and it's otherwise too close to tell if one is within that margin. Signs are counted likewise. A percentage is null where the mean size is within the margin. Agreement between methods doesn't show that they're right.", "quantities": [{"quantity": "the formation energy at the electrode's Fermi level, with atoms from their elements, in eV", "methods_and_checks": ["Plane-wave PAW DFT, with waves that fade out about a cutoff of 510 eV and end at 561, a shifted 2×2×1 k-mesh and 0.2 eV of Gaussian smearing, extrapolated to none. The meta-GGA r²SCAN relaxed all the atoms, and so did the screened hybrid HSE06 for a defect that was put over 3.5 Å into the oxide. The other values, with the meta-GGA LAK's and the GGA PBEsol's, are single points on r²SCAN's structures. Each functional's last run had a search for lower electronic states, and a free spin unless a note says otherwise. A hybrid gives the oxide the widest gap of these, and is the least suited to the metal. Against 10 measured barriers for electrons, in stacks with stoichiometric interfaces, HSE06 was 1.34 eV off on average (42% of their size), mostly too low. That failed our check, as it did no better between like cases than predicting no change. Against 8 measured barriers for electrons, in stacks with oxidised interfaces, HSE06 was 0.80 eV off on average (25% of their size), mostly too low. That failed our check, as it did no better between like cases than predicting no change. A defect's shift of the barrier had the measured sign in 9 of 9 cases in HSE06, as a median over sites, though 7 of those medians were under 0.1 eV. No formation energy or size of a shift was checked. The members also differ in their sites' own bonding. The cell is neutral, so any charge on the defect comes from the electrodes, whose Fermi level sets it. Every value is for this cell's 8.8 × 10¹³ defects per cm², with no correction to a lone defect. Inside the oxide that density favours smaller charges, lowers a positive defect's levels and raises a negative one's. No value has vibrations or temperature. In r²SCAN this glass's bands lie about 0.3 eV lower in its middle than near its faces, which a charged defect feels, and which the given edges average out. "], "members": [{"member": "1.6 Å from the electrode's outer plane at interface 1", "HSE06": -0.79, "LAK": -0.72, "r²SCAN": -0.74, "PBEsol": -0.81}, {"member": "8.7 Å from the electrode's outer plane at interface 1, in the amorphous HfO₂", "note": "Its charge state is −1 in HSE06, LAK and r²SCAN. In HSE06 and r²SCAN the bonding also changed over 5 Å from the defect (Hf144–O221, Hf157–O161, O191–Hf235 and O164–Hf216), which is particular to this model, and the bands' shifts include that dipole.", "HSE06": 0.24, "LAK": 0.13, "r²SCAN": 0.12}], "agreement": {"margin": 0.05, "all methods": {"on_each_member's_sign": {"agree": 2, "disagree": 0}, "on_each_pair's_order": {"agree": 1, "disagree": 0}}, "LAK against HSE06": {"on_each_member's_sign": {"agree": 2, "disagree": 0}, "on_each_pair's_order": {"agree": 1, "disagree": 0}, "mean_difference": -0.02, "mean_absolute_difference_as_percent_of_the_mean_size": 17.5, "mean_absolute_difference_in_changes_between_members_as_percent_of_their_mean_size": 17.5}, "r²SCAN against HSE06": {"on_each_member's_sign": {"agree": 2, "disagree": 0}, "on_each_pair's_order": {"agree": 1, "disagree": 0}, "mean_difference": -0.035, "mean_absolute_difference_as_percent_of_the_mean_size": 16.5, "mean_absolute_difference_in_changes_between_members_as_percent_of_their_mean_size": 16.5}}}]}